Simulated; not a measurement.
{"formula": "Sr2AgAl7", "space_group": "P-4m2", "property": "orbital make-up of the electronic states", "method": {"name": "r²SCAN, with Löwdin's projections of the states", "program": "our DFT code", "known_error": "In our tests on 61 crystals, our DFT code and VASP agreed within 0.05 eV on a centre and 1 point on a share nine times in ten, but another choice of orbitals often changes a share by 10 to 60% of itself, and typically moves a centre by 0.1 eV, or by 0.3 for an early metal's d and 0.7 for a metal's p."}, "notes": ["Our DFT code projects the states on free atoms' orbitals, made orthogonal by Löwdin's method, and our own script averages over energy, so counts and shares are approximate.", "A shell's centre is the mean energy of the middle 80% of its filled states, over all its element's atoms, and its marks are the means around their 10% and 90% points. Its count includes its share of the bonds, so a formally empty shell has one too.", "Energies are from the Fermi level, and states are counted down to −12 eV, or −17 for Al 3p. A shell may have gaps between its marks, so its centre is a mean and needn't be a level. Weight in a distant band can pull a mark far out, and the centre too.", "Densities of states are of both spins, and are converged to about 5%, except beside narrow peaks and in dips. Those at the Fermi level are averaged over about 0.1 eV, so beside a steep edge they take in its tail.", "The rest of the states lies in shells that aren't named, such as most elements' outer s, or in no orbital, as between the atoms. Most metals' empty p shells aren't projected on, so their neighbours' counts and shares take in part of that weight.", "The empty d shell of Sr is projected on for the shares, and not for the counts.", "The d shell of Sr is wide enough to take in part of the neighbours' states, so its weight at the Fermi level can be too high."], "caution": "The crystal's structure or ground state is in some doubt; see the notes after the results.", "values": {"filled_shells": {"Ag 4d": {"electrons_per_atom": 9.8, "centre_eV": -5.36, "lower_mark_eV": -6.1, "upper_mark_eV": -4.3}, "Al 3p": {"electrons_per_atom": 2.4, "centre_eV": -2.81, "lower_mark_eV": -6.6, "upper_mark_eV": -0.6}}, "states_at_the_fermi_level_per_eV_per_atom": 0.25, "mean_states_per_eV_per_atom_in_ranges_from_the_fermi_level": {"−1.5 to 0 eV": 0.42, "−0.3 to 0 eV": 0.34, "0 to 0.3 eV": 0.21, "0 to 1.5 eV": 0.32}, "shares_at_the_fermi_level_percent": {"Al 3p": 61, "Sr 4d": 23, "Ag 4d": 2, "the rest": 13}, "states_at_the_fermi_level_per_eV_per_atom_of_its_element": {"Sr 4d": 0.29, "Ag 4d": 0.059, "Al 3p": 0.22}}, "structure": {"cell": {"a": 4.389, "c": 11.43}, "sites": [["Sr", "2g", 0, 0.5, 0.2485], ["Ag", "1a", 0, 0, 0], ["Al", "1b", 0.5, 0.5, 0], ["Al", "1c", 0.5, 0.5, 0.5], ["Al", "1d", 0, 0, 0.5], ["Al", "2g", 0, 0.5, 0.6373], ["Al", "2g", 0, 0.5, 0.8685]], "relaxed_in": "r²SCAN", "starting_structure": "a calculated one from the Alexandria database"}, "ground_state": {"method": "r²SCAN", "program": "our DFT code", "energy_above_hull_meV_per_atom": 19, "magnetic_order": "none"}, "notes_on_the_results": {"notes": ["Within 1.5 eV of the Fermi level the density of states, per eV and atom and averaged over about 0.1 eV, is highest (0.60) at +1.20 eV. Within 1.5 eV of the Fermi level it is lowest (0.20) at +0.25 eV.", "The remaining notes are on the crystal's structure and ground state.", "The crystal lies 19 meV per atom above another structure of this formula, one built by analogy with a form of La₂CuAl₇, in space group P4mm."]}, "run_times": {"this_property": ["Our DFT code, r²SCAN single point with density of states, 2 runs (10 atoms, 192 k-points, 1,350-point k-mesh for the density of states): 18 to 20 s each on 16 vCPUs (AMD EPYC).", "Of these, the runs added for the analysis of the shells (methods run: r²SCAN) used 5.3 vCPU-minutes.", "Of these, the runs added for the analysis of the Fermi level (methods run: r²SCAN) used 4.8 vCPU-minutes.", "A calculation may also rest on runs that weren't added for it."]}}